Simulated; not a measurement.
{"material": "amorphous Al₀.₈Ca₀.₂O₁.₄ on GaN", "family": "amorphous insulators on GaN and silicon carbide", "design": {"channel": "GaN", "host": "Al", "guest": "Ca", "share": 0.2, "nitrogen": 0}, "what": "band alignment of amorphous Al₀.₈Ca₀.₂O₁.₄ on GaN(0001)", "method": "The line-up is the mean of 10 stacks in r²SCAN, and the insulator's edges are the median of 6 vibrating cells in dielectric-dependent PBE0. All were quenched with the learned potential PET-MAD. The channel's edges are HSE06's, with spin–orbit coupling. The code is our DFT code, but for the channel's lattice and spin–orbit shift and the permittivity, which are VASP's. The interfaces are abrupt, with no interlayer. A stack has a gap if r²SCAN gives it over 0.3 eV at its one k-point. The others are averaged in, and the barriers are unsound if they are the majority. VASP is version 6.6.1, in our patched build r9 for the channel, and our patched build r10 for the permittivity. Stacks and cells of the glass are tested by their structures, with limits of our own, and those that fail are left out of the means. A stack fails if no chain of bonds leads through its insulator, if it holds a molecule of N₂, or if it partly crystallised. A cell of the glass fails for either of the last two reasons, and also counts as partly crystallised if neighbouring cations' bond-order vectors q₆ overlap by over 0.5 on average. One with a bond between two anions is also run in r²SCAN on 2×2×2 k-points, and fails unless it has a gap of at least 0.5 eV there. Any that fail several tests are counted under only one. The method's own check against measurements was made without these tests. PET-MAD gives forces in two ways, as the gradient of its energy and by a quicker direct prediction, which needn't agree with it. The glass alone was quenched with the gradient. The stacks, and the glasses in the method's own check against measurements, were quenched with the direct forces. On average, the middles of the stacks' films are 94% as dense as the glass. The optical permittivity is from r²SCAN in VASP.", "check_against_measurements": {"summary": "Barriers for holes were compared with 18 photoemission values from three groups, mostly of simple oxides on GaN. A change of insulator within one group's values was 0.63 eV off, against 1.03 eV for predicting no change, but among the metal oxides alone it was hardly better than predicting no change. Barriers for electrons failed the same check (1.6 eV off, no better than no change), and oxynitrides, the interface's own dipole and the other properties are unchecked.", "properties": {"barrier for holes": {"bar": "missed, with an error in a change of 0.63 eV, where 0.5 was allowed and predicting no change gives 1.03", "least_change_taken_as_resolved": "0.65 eV"}}, "failed": {"barrier for electrons": "an error in a change of 1.63 eV, against a bar of 0.50 and 1.60 for predicting no change"}}, "known_limit": "Against 12 measured cases on GaN and SiC, ten of this method's conduction edges were within about 0.8 eV, as often high as low. MgO's was about 3 eV too low, and that of an oxide of Al and Ti 1.5 eV too high. So a change in the barrier for electrons between insulators was no better than predicting none.", "caveats": ["By our own rule, a cell is partly crystallised if its cations' strongest Bragg peak is over half a perfect crystal's. Glassy ones have 0.15 to 0.4 of it, and some lie between.", "The hybrid's gaps of these glasses can miss those of real films by about 2 eV either way. Silica's is 9.9 eV against a measured 8.9 (Afanas'ev and Stesmans, 2000), and MgO's barriers on GaN are 2.3 eV for holes and 0.1 for electrons, against a measured 1.2 and 2.8 (Supardan and colleagues, 2019)."], "against_photoemission": "This very pair wasn't compared. In the check's Al₂O₃ on GaN, the insulator's conduction edge over the channel's valence edge is 0.13 eV above the median of 3 series of measurements (whose values span 0.8 eV), and the barrier for holes is within 0.1 eV of the median of 2 series of measurements (whose values span 0.8 eV). This design may miss by another amount.", "percent_of_stacks_with_a_gap": 100.0, "channel_gap_ev": 3.154, "values": {"electron_barrier_ev": 2.513, "hole_barrier_ev": 1.296, "insulator_gap_ev": 6.963, "density_g_cm3": 2.839, "optical_permittivity": 2.676}, "standard_errors_of_sampling": {"electron_barrier_ev": 0.231, "hole_barrier_ev": 0.245, "insulator_gap_ev": 0.078, "density_g_cm3": 0.044, "optical_permittivity": 0.029}, "tests_of_the_structures": {"stacks": {"calculated": 10, "passed": 10}, "cells_of_the_glass": {"calculated": 6, "passed": 6}}, "definitions": "The barrier for holes is the channel's valence edge less the insulator's, and that for electrons is the insulator's conduction edge less the channel's. By our own rule, the glass's valence edge passes over one filled level for every 20 anions, which in oxides usually puts it 0.2 to 0.7 eV under the highest, and with nitrogen can put it further. Its conduction edge passes over up to as many empty levels that are spread over fewer than ten atoms.", "run_times": ["r²SCAN and HSE06 on the channel's crystal in our DFT code (4 atoms): 11 s on 16 vCPUs (Intel Xeon).", "melt and quench of the insulator on the channel with PET-MAD, 10 runs (309 atoms): 784 to 3,010 s each on 16 vCPUs (AMD EPYC, Intel Xeon).", "r²SCAN relaxation of the stack in our DFT code, 10 runs (399 atoms): 341 to 1,289 s each on 16 vCPUs (AMD EPYC, Intel Xeon).", "melt, quench and vibrations of the glass with PET-MAD, on its energy's gradient, 6 runs (120 atoms): 3,834 to 4,713 s each on 4 vCPUs (AMD EPYC, Intel Xeon).", "r²SCAN relaxation of the glass in our DFT code, 6 runs (120 atoms): 92 to 249 s each on 16 vCPUs (AMD EPYC, Intel Xeon).", "levels of the glass in our DFT code, once with HSE06 and twice with dielectric-dependent PBE0, 6 runs (120 atoms): 157 to 395 s each on 16 vCPUs (AMD EPYC, Intel Xeon)."]}